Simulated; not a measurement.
{"formula": "Mg2SeS", "space_group": "P3m1", "property": "piezoelectric response", "method": {"name": "r²SCAN, from the Berry phases and stresses of strained cells, the Born charges and the vibrations at Γ, at 0 K", "program": "dft", "known_error": "In our tests of r²SCAN on three crystals like wurtzite, d₃₃ was 2 to 20% from the measured one, and a soft crystal's coefficients, or those whose electrons' and atoms' parts largely cancel, can be much further off."}, "notes": ["The coefficients are the independent ones of one domain, in Voigt's notation, with x along a and y in the plane of a and b. e is for a held strain, and d for a free crystal.", "The remaining notes are on the crystal's structure and ground state.", "The gap in r²SCAN is typically 20 to 30% too narrow, by our tests."], "structure": {"cell": {"a": 4.123, "c": 6.64}, "sites": [["Mg", "1a", 0, 0, 0], ["Mg", "1b", "1/3", "2/3", 0.4769], ["Se", "1a", 0, 0, 0.6111], ["S", "1b", "1/3", "2/3", 0.1073]], "relaxed_in": "r²SCAN", "starting_structure": "a calculated one from the Open Quantum Materials Database"}, "values": {"largest_longitudinal_e_C_per_m2": 0.54, "largest_longitudinal_d_pC_per_N": 11.4, "largest_shear_d_pC_per_N": 15.5, "size_of_hydrostatic_d_pC_per_N": 1.1, "largest_longitudinal_g_mV_m_per_N": 162, "largest_thickness_coupling_k2_percent": 5.5, "largest_shear_thickness_coupling_k2_percent": 7.9, "largest_clamped_film_e31f_C_per_m2": 0.47, "largest_harvesting_figure_GPa": 3.4, "e_C_per_m2": {"e15": 0.17, "e22": -0.04, "e31": 0.22, "e33": -0.54}, "d_pC_per_N": {"d15": 9.7, "d22": -1.4, "d31": 5.1, "d33": -11.4}, "elastic_constants_GPa": {"C11": 82.0, "C12": 44.7, "C13": 38.1, "C33": 82.1, "C44": 17.5, "C14": -0.8}}, "ground_state": {"method": "r²SCAN", "program": "dft", "energy_above_hull_meV_per_atom": 21, "magnetic_order": "none"}, "notes_on_the_results": {"notes": ["The longitudinal e is largest in size along c, at −0.54 C/m². Of that, +0.40 comes from the electrons with the atoms held, and −0.94 from the atoms' shifts, to which the vibration at 280 cm⁻¹ (81% Mg and 15% S, by kinetic energy) gives −0.54.", "A plate's most nearly longitudinal thickness vibration has a coupling k² of up to 5.5%, with the plate's normal along c. Along it, the static permittivity with the cell held is 7.0, and the stiffness against stretching is 82 GPa. A shear thickness vibration's k² is up to 7.9%, with the normal along (x, y, z) = (0.00, −0.55, 0.83). Its motion is along (x, y, z) = (0.00, 0.86, 0.51), with an e of 0.33 C/m² in size and a stiffness at zero field of 20.9 GPa. The static permittivity along that normal is 6.8.", "In a film that its substrate holds in the plane, the transverse coefficient e₃₁,f, which is the charge on its faces for a stretch in the plane, is up to 0.47 C/m² in size, with the film's normal along (x, y, z) = (0.02, 0.00, 1.00). With that normal, e₃₁,f is +0.47 C/m² for any stretch in the plane. Of the +0.47, −0.40 comes from the electrons with the atoms held, and +0.87 from the atoms' shifts, to which the vibration at 280 cm⁻¹ (81% Mg and 15% S, by kinetic energy) gives +0.47. The harvesting figure e₃₁,f²/ε is up to 3.4 GPa, with the normal along (x, y, z) = (0.02, 0.00, 1.00), where the film's relative permittivity is 7.4.", "In size, the largest longitudinal d is 11.4 pC/N, along c. The largest voltage coefficient g of a plate with electrodes on its faces, which is d over the free crystal's permittivity, both along its normal, is 162 mV m/N, along c. The largest shear coefficient of any cut is 15.5 pC/N in size, with the field along (x, y, z) = (0.00, −0.53, 0.85), and the shear in a plane that contains the field. The hydrostatic coefficient, which is the polarisation that an equal pressure on all sides gives, is 1.1 pC/N in size. For a field along the polar axis, in whichever sense gives the larger result, the least of the three principal strain coefficients is −5.1 pC/N."]}, "run_times": {"this_property": ["r²SCAN DFPT Γ-point phonons, permittivity and Born charges with their ground state (4 atoms, 144 k-points, further k-points of its own for the field's response): 18 s on 4 vCPUs (AMD EPYC).", "r²SCAN single point with Berry-phase polarisation, 5 runs (4 atoms, 144 k-points): 6 to 10 s each on 4 vCPUs (AMD EPYC), summing to 43 s.", "Together these used 4.1 vCPU-minutes."]}}